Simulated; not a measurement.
{"material": "amorphous Si₉₁Sr₉ oxynitride with 60% N", "nominal_atomic_percent": {"N": 35.7, "O": 23.8, "Si": 36.85, "Sr": 3.64}, "how_its_cells_were_made": "The learned potential PET-MAD-S 1.6 cooled 6 melts of about 101 atoms (starting temperature 3600 to 4300 K) at 80 to 96 K/ps, with its pressure corrected to DFT's, to 45% of their starting temperature, and then to 300 K in a few ps. VASP, in r²SCAN+rVV10 without spin, then relaxed each glass's atoms and volume at 0 K. Springs kept the hot anions from pairing. So fast a quench leaves more disorder than a real glass has, and the composition may really crystallise or unmix.", "cell": "Number 4 of 6. One cell's values scatter about the glass's.", "atoms_in_the_cell": {"N": 36, "O": 24, "Si": 37, "Sr": 4}, "structure": {"method": "A learned potential's quench, last relaxed in r²SCAN+rVV10 by our DFT code.", "cubic_cell_side_angstrom": 11.058, "positions_angstrom": {"N": [[4.83, 10.33, 8.17], [4.92, 2.21, 9.43], [0.62, 0.2, 0.14], [1.03, 2.52, 2.62], [4.85, 5.61, 3.14], [10.69, 6.17, 4.85], [1.12, 4.3, 4.42], [8.84, 0.63, 4.23], [7.75, 8.73, 10.0], [7.66, 4.61, 2.07], [4.86, 8.04, 4.24], [9.84, 7.31, 8.69], [2.66, 9.61, 3.91], [9.16, 8.54, 4.88], [0.17, 8.33, 3.13], [0.44, 11.03, 3.26], [8.87, 7.19, 2.38], [6.41, 0.16, 10.34], [9.09, 3.72, 4.44], [2.27, 4.75, 1.79], [10.25, 8.6, 0.23], [7.14, 9.14, 3.72], [3.66, 5.35, 10.65], [5.71, 7.71, 8.04], [8.96, 6.05, 10.93], [9.71, 1.66, 1.74], [3.36, 0.16, 10.46], [2.32, 6.91, 4.26], [3.33, 8.35, 6.48], [7.7, 10.88, 7.97], [7.25, 6.19, 4.36], [0.47, 8.25, 6.38], [9.31, 0.11, 10.35], [9.15, 9.99, 2.38], [10.31, 4.69, 2.19], [5.07, 10.98, 3.76]], "O": [[5.1, 5.11, 8.39], [5.0, 8.99, 10.42], [2.53, 1.12, 4.53], [7.47, 5.57, 7.41], [7.18, 2.29, 0.43], [11.0, 1.87, 5.08], [6.29, 4.31, 10.63], [3.56, 3.33, 3.8], [5.16, 5.93, 5.97], [6.29, 1.36, 6.7], [11.05, 9.74, 8.87], [6.28, 3.59, 4.22], [2.67, 2.68, 10.99], [5.31, 3.23, 1.83], [5.99, 6.66, 10.44], [1.55, 7.72, 8.56], [5.77, 9.69, 6.08], [10.73, 2.88, 11.04], [1.94, 9.43, 1.36], [3.01, 0.53, 2.03], [1.89, 5.88, 6.65], [7.6, 2.37, 8.92], [2.5, 2.06, 8.38], [8.9, 2.12, 6.64]], "Si": [[6.19, 8.06, 9.71], [1.94, 7.5, 7.01], [6.41, 1.91, 10.03], [9.94, 8.49, 1.93], [9.92, 0.36, 2.78], [9.39, 2.1, 5.07], [7.75, 1.5, 7.56], [10.29, 1.27, 0.14], [1.29, 9.55, 2.93], [5.17, 5.32, 10.01], [5.65, 9.52, 4.33], [3.31, 1.8, 9.71], [2.1, 3.78, 3.12], [11.05, 8.27, 8.13], [5.49, 6.42, 4.42], [7.6, 4.51, 3.84], [4.95, 3.98, 3.26], [3.43, 0.08, 3.58], [10.52, 4.72, 3.95], [6.66, 3.73, 1.03], [8.6, 9.95, 4.09], [2.26, 10.95, 0.7], [3.21, 8.2, 4.72], [8.06, 7.58, 3.86], [4.82, 10.54, 9.9], [1.03, 1.4, 3.94], [4.71, 8.84, 7.29], [2.88, 4.19, 0.4], [9.21, 7.57, 10.23], [10.74, 7.88, 4.86], [10.75, 3.1, 1.67], [7.87, 10.44, 9.7], [1.38, 5.83, 5.07], [10.69, 10.04, 10.42], [6.13, 10.87, 7.24], [8.96, 5.67, 1.49], [6.0, 6.09, 7.39]], "Sr": [[3.32, 6.99, 1.7], [6.79, 0.34, 1.92], [4.04, 3.16, 7.05], [9.26, 4.89, 8.68]]}}, "density": {"method": "The volume that VASP's r²SCAN+rVV10 gave after the learned potential's quench.", "known_error": "It was 4% from the measured density (root mean square) in 45 oxide glasses and dense films.", "g_per_cm3": 2.8}, "thermal_conductivity": {"method": "Calculated by the harmonic theory of Allen and Feldman, in r²SCAN+rVV10 without spin, by our plane-wave PAW DFT code. That relaxed the cell's atoms again at its volume, to 0.003 eV/Å, and found its force constants by perturbation theory, at 500 eV and Γ. They were interpolated to 4×4×4 wavevectors, with the long-ranged forces of the Born charges. A mode's diffusivity sums its couplings to the others by the heat flux, and we gave that sum's delta function a Gaussian's standard deviation of 1.7 meV, which is four spacings of the lower half of the modes. The modes have Bose–Einstein statistics, and the structure is frozen at every temperature. Anharmonicity, the long free paths of sound waves, any electrons' heat and a film's interfaces are left out.", "known_error": "It usually reads low, and it failed its check on films. For about 55 bulk oxide glasses at room temperature, it gave a median 0.8 of the measured value, and 0.65 to 1.1 for eight in ten. About a quarter of those were measured as diffusivities, which we multiplied by our own heat capacities. For 19 oxide and nitride films the median was 0.8 too, but that range was 0.5 to 1.6, and it predicted the changes between one laboratory's films no better than assuming none. In–Zn and In–Ga–Zn oxides read 0.45 to 0.75, and no oxide of Hf or Zr could be checked. Other temperatures are nearly unchecked, and the cold values can be much lower still, as Si₃N₄'s was at 100 K.", "at_300_k_w_per_m_k": 0.862, "along_x_y_and_z_at_300_k_w_per_m_k": [0.922, 0.898, 0.766], "by_temperature_w_per_m_k": {"100 K": 0.327, "150 K": 0.515, "200 K": 0.663, "250 K": 0.776, "300 K": 0.862, "400 K": 0.98, "500 K": 1.05, "600 K": 1.1}}, "dielectric_response": {"method": "Perturbation theory in r²SCAN+rVV10 by our DFT code, on a shifted 2×2×2 mesh, with the ions' part from the harmonic modes at Γ. One soft mode can dominate that part in a cell.", "known_error": "These weren't themselves checked against measurements. In 356 oxide cells both constants were a median 2% above those of a method in VASP, whose static constant erred by about 25% against measured oxides. That one was 1.6 to 1.8 times too high for five of nine films with much La or Zr, and only 0.4 to 0.6 of the four highest measured constants, those of Nb₂O₅, SrTa₂O₆, LaLuO₃ and a bismuth borate.", "electronic_dielectric_constant": 3.11, "static_dielectric_constant": 6.95, "mean_born_charges_e": {"N": -2.21, "O": -1.81, "Si": 3.05, "Sr": 2.48}}, "run_times": ["r²SCAN+rVV10 relaxation, perturbation theory with a field and Allen–Feldman sums in our DFT code (101 atoms): 331 s on 16 vCPUs (AMD EPYC)."]}